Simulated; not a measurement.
{"formula": "Rb3CeSb2Te6", "space_group": "C2/m", "property": "electric field gradients and quadrupole couplings", "method": {"name": "r²SCAN+rVV10", "program": "dft", "known_error": "In our tests on 74 crystals, none a known magnet or with a U, 83 quadrupole couplings lay typically 10% from the measured ones, but small ones can be far off, and in four salts with nearly degenerate d orbitals Fe's Mössbauer splittings were mostly 1.6 to 3 times too large."}, "notes": ["The gradients are for atoms at rest. Vzz is the tensor's principal value of largest size. A coupling is the size of eQVzz/h, for the isotope's tabulated quadrupole moment Q (Stone, IAEA, INDC(NDS)-0833, 2021). A site's number counts its element's sites in the structure's order.", "Spin–orbit coupling is left out, which can move the gradients at and beside Ce, Sb and Te. In our tests it moved some heavy elements' by next to nothing, and Bi's in Bi₂Se₃ by over half.", "The gradients are those of the magnetic state, whose order, uneven filling of the orbitals or slight distortion can give a site a gradient or an asymmetry that the structure's symmetry forbids. Where it makes a site's atoms differ, the largest is given. An NQR line leaves out the hyperfine field of that order, which would split it.", "The remaining notes are on the crystal's structure and ground state.", "r²SCAN leaves the 4f electron of trivalent Ce at the Fermi level, which can make an insulator a metal. A partly filled 4f shell has several states in r²SCAN, and a calculation can end in one that is up to 0.1 eV per atom above the lowest.", "With spin–orbit coupling a gap in r²SCAN+rVV10 is usually too narrow, so it needn't be nearer the real one than the gap without.", "r²SCAN+rVV10 can choose the wrong magnetic order, or give one to a crystal that really has none."], "caution": "The crystal's structure or ground state is in some doubt; see the notes after the results.", "values": {"sites": {"Rb1": {"Vzz_1e21_V_per_m2": -3.89, "asymmetry": 0.06, "isotope": "87Rb", "quadrupole_coupling_size_MHz": 12.6, "highest_NQR_line_MHz": 6.29}, "Rb2": {"Vzz_1e21_V_per_m2": -3.56, "asymmetry": 0.13, "isotope": "87Rb", "quadrupole_coupling_size_MHz": 11.5, "highest_NQR_line_MHz": 5.76}, "Ce": {"Vzz_1e21_V_per_m2": null}, "Sb": {"Vzz_1e21_V_per_m2": -1.83, "asymmetry": 0.02, "Vzz_axis": "at 56° to its shortest bond (to Te)", "isotope": "121Sb", "quadrupole_coupling_size_MHz": 24.1, "highest_NQR_line_MHz": 7.22}, "Te1": {"Vzz_1e21_V_per_m2": -25.9, "asymmetry": 0.23}, "Te2": {"Vzz_1e21_V_per_m2": -26.1, "asymmetry": 0.2}}}, "structure": {"cell": {"a": 7.894, "b": 13.675, "c": 8.838, "beta": 107.36}, "sites": [["Rb", "2a", 0, 0, 0], ["Rb", "4g", 0, 0.3362, 0], ["Ce", "2d", 0, 0.5, 0.5], ["Sb", "4h", 0, 0.1671, 0.5], ["Te", "4i", 0.2233, 0, 0.7011], ["Te", "8j", 0.2396, 0.3281, 0.7024]], "relaxed_in": "r²SCAN+rVV10", "starting_structure": "a calculated one from the Alexandria database"}, "ground_state": {"method": "r²SCAN+rVV10", "program": "dft", "energy_above_hull_meV_per_atom": 8, "magnetic_order": "ferromagnetic", "kind_of_order_is_decided_in_this_method": false}, "notes_on_the_results": {"notes": ["In 10²¹ V/m², Vzz comes out as +3.26 (asymmetry 0.10) at Ce. That isn't given as a value, since the f shell may be partly filled, and this calculation can't be relied on for which of its orbitals are filled.", "By Löwdin's projections, Sb's p orbital along the axis of Vzz holds 0.88 electrons, and the two across it 0.85 each on average. These counts move charge from anions to cations, so they compare only between sites with like neighbours, and to about 0.03 electron. In our tests an imbalance of under 0.2 electron followed the gradient poorly.", "The remaining notes are on the crystal's structure and ground state.", "The magnetic order is undecided, since the lowest states are too close to rank with confidence.", "The magnetic order is in doubt, since the runs that ranked the orders may have filled the orbitals differently.", "Beside the open 4f shell of trivalent Ce, the gap in r²SCAN+rVV10 usually opens at the 4f levels, and one of this size was typically a third of HSE06's in our tests."]}, "run_times": {"this_property": ["r²SCAN+rVV10 single point with electric field gradients (12 atoms, 100 k-points, spin-polarised): 3.4 min on 16 vCPUs (Intel Xeon).", "r²SCAN+rVV10 single point (12 atoms, 100 k-points, spin-polarised): 2.7 min on 16 vCPUs (Intel Xeon).", "Together these used 97 vCPU-minutes."]}}